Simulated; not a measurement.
{"formula": "C9H9ClO", "space_group": "Fdd2", "property": "relaxed structure and formation energy", "method": {"name": "r²SCAN+rVV10", "program": "dft", "known_error": "On molecular and organic crystals with hydrogen in our tests, none with a Hubbard U, it put 14 formation energies 0.1 eV per atom below their measured enthalpies, and made volumes 5% too small, on average. Its competing phases and elements may have used any of our builds. Put on one zero, their energies agreed within 0.13 meV per atom in nine of ten, but about one magnetic run in fifty ended in another state."}, "notes": ["The hull is built from a list of measured and predicted phases of these elements, in the same method. Most of those were relaxed by a learned potential and then loosely by DFT, which in a few left the potential's cell as it was.", "The formation energy leaves out zero-point energy, which matters with so much hydrogen.", "The cohesive energy is relative to free atoms, and not to free molecules.", "An organic compound can lie far above the hull and still keep, since its bonds change only over high barriers.", "The groups are judged by their atoms' distances, and leave out bonds to metals.", "A label such as C1 counts that element's sites, in the structure's order.", "The formation energy is relative to graphite, H₂ molecules, O₂ molecules and Cl₂ molecules.", "Our list of phases has no other structure of this formula, so none was compared.", "In a crystal of molecules, the gap in r²SCAN+rVV10 was typically 35 to 45% narrower than by G₀W₀ in our tests."], "structure": {"cell": {"a": 18.364, "b": 44.989, "c": 3.807}, "sites": [["C", "16b", 0.0411, 0.1872, 0], ["C", "16b", 0.0547, 0.2166, 0.9169], ["C", "16b", 0.0745, 0.1338, 0.0167], ["C", "16b", 0.079, 0.4522, 0.9159], ["C", "16b", 0.0914, 0.165, 0.9166], ["C", "16b", 0.0937, 0.4227, 0.9974], ["C", "16b", 0.0973, 0.0786, 0.9879], ["C", "16b", 0.1199, 0.2237, 0.7512], ["C", "16b", 0.1242, 0.3595, 0.1573], ["H", "16b", 0.0088, 0.319, 0.6343], ["H", "16b", 0.0157, 0.2338, 0.9807], ["H", "16b", 0.029, 0.4584, 0.7843], ["H", "16b", 0.0451, 0.0746, 0.8585], ["H", "16b", 0.0539, 0.4059, 0.9264], ["H", "16b", 0.072, 0.3635, 0.2893], ["H", "16b", 0.0887, 0.0756, 0.2693], ["H", "16b", 0.1142, 0.3117, 0.1487], ["H", "16b", 0.1116, 0.362, 0.8787], ["O", "16b", 0.0199, 0.1283, 0.1904], ["Cl", "16b", 0.113, 0.0105, 0.3916]], "relaxed_in": "r²SCAN+rVV10", "before_relaxation": {"source": "a measured one from the Crystallography Open Database", "space_group": "Fdd2", "cell": {"a": 18.619, "b": 45.383, "c": 3.945}, "sites": [["C", "16b", 0.0434, 0.187, 0], ["C", "16b", 0.0568, 0.216, 0.9201], ["C", "16b", 0.0757, 0.1337, 0.0119], ["C", "16b", 0.08, 0.4519, 0.9184], ["C", "16b", 0.0928, 0.1649, 0.9145], ["C", "16b", 0.0939, 0.4226, 0.9979], ["C", "16b", 0.0989, 0.0787, 0.9792], ["C", "16b", 0.1201, 0.2231, 0.7546], ["C", "16b", 0.1239, 0.3594, 0.1516], ["H", "16b", 0.0012, 0.3173, 0.623], ["H", "16b", 0.0236, 0.2308, 0.989], ["H", "16b", 0.0344, 0.4568, 0.797], ["H", "16b", 0.05, 0.0757, 0.873], ["H", "16b", 0.0599, 0.4072, 0.945], ["H", "16b", 0.077, 0.363, 0.267], ["H", "16b", 0.0932, 0.0774, 0.224], ["H", "16b", 0.1154, 0.3145, 0.15], ["H", "16b", 0.1148, 0.3607, 0.929], ["O", "16b", 0.0222, 0.1282, 0.1756], ["Cl", "16b", 0.1134, 0.0099, 0.3975]]}}, "values": {"formation_energy_eV_per_atom": -0.165, "energy_above_hull_meV_per_atom": 173, "cohesive_energy_eV_per_atom": 4.89, "band_gap_eV": 3.14, "gap_is_direct": true, "least_direct_gap_eV": 3.14, "density_g_per_cm3": 1.42, "volume_Å3_per_atom": 9.83, "magnetic_order": "none", "covalent_groups_of_non_metals_per_formula_unit": {"C9H9ClO": 1}, "dimensions_of_bonding": 0, "is_polar": true, "nearest_neighbours_Å": {"C–H": 1.08, "C–O": 1.23, "C–C": 1.38, "C–Cl": 1.73}, "neighbours": {"C1, C2, C4 and C6": "1 H at 1.08 Å and 2 C at 1.38 to 1.40 Å (C–C–C 119 to 121°)", "C3": "1 O at 1.23 Å and 2 C at 1.49 and 1.50 Å", "C5": "3 C (2 at 1.40 and 1 at 1.49 Å)", "C7": "3 H at 1.09 Å and 1 C at 1.52 Å", "C8": "2 C at 1.39 Å (122° apart) and 1 Cl at 1.73 Å", "C9": "2 H at 1.09 and 1.10 Å (104° apart) and 2 C at 1.50 and 1.52 Å (C–C–C 113°)", "H1, H2, H3, H4, H5, H6, H7, H8 and H9": "1 C at 1.08 to 1.10 Å", "O": "1 C at 1.23 Å", "Cl": "1 C at 1.73 Å"}, "lowest_mixture_of_other_formulas": [{"formula": "CH4", "space_group": "I-43m", "share_of_atoms": 0.375, "formation_energy_eV_per_atom": -0.258, "structure_is_from": "the Materials Project"}, {"formula": "C", "share_of_atoms": 0.375}, {"formula": "(H3O)Cl", "space_group": "R3m", "share_of_atoms": 0.25, "formation_energy_eV_per_atom": -0.969, "structure_is_from": "the Materials Project"}], "energy_above_that_mixture_meV_per_atom": 173}, "measured": ["Measured at 120 K: a = 18.619 Å, b = 45.383 Å and c = 3.945 Å (Acta Crystallographica E, 2002; COD 2201069). The relaxed volume is 5.7% smaller. In the measured cell, the relaxed fractional coordinates put every atom but H within 0.07 Å of its measured place, and every H within 0.23 Å. A measured place of H is often rough, above all where it was found with X-rays, which hardly see H and put it too near the atom that it is bonded to."], "notes_on_the_results": {"notes": ["DFT reaches this structure both by itself and after a learned potential has taken the relaxation's first steps. No distortion of lower symmetry was looked for, except any that an order of spins or orbitals brings, so the crystal may be unstable against one.", "Its volume ends 6% smaller than in the measured structure from which it began. The calculation leaves out thermal and zero-point expansion.", "The strongest bonds, judged by their lengths, form separate C₉H₉OCl groups, and the shortest contact between those is H–O at 2.24 Å. Between atoms other than H it is C–O at 3.24 Å.", "No moments survive from a start with parallel spins.", "The band gap is direct, at Γ."]}, "run_times": {"relaxation_and_ground_state": ["The learned potential PET-MAD, first guess at the structure, which DFT may not use (80 atoms): 35 s on 4 vCPUs (Intel Xeon).", "r²SCAN+rVV10 single point, 2 runs (80 atoms, 24 k-points, spin-polarised): 34 to 36 s each on 16 vCPUs (AMD EPYC).", "r²SCAN+rVV10 relaxation, 5 runs (80 atoms): from 34 s (15 k-points, 8 steps) to 65 s (24 k-points, 12 steps) on 16 vCPUs, summing to 3.7 min.", "r²SCAN+rVV10 single point with band energies, 2 runs (80 atoms, 36 k-points): 36 s (bands at 20 k-points) and 43 s (bands at 55 k-points) on 16 vCPUs (AMD EPYC).", "Together these used 1.7 vCPU-hours."]}}